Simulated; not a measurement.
{"material": "amorphous SiO₂/largely crystalline HfO₂ with an oxide layer of 50% B and 50% Ba, at 10.9×10¹⁴ cations/cm²", "family": "thinner and thicker dipole layers between amorphous silica and largely crystalline hafnia", "design": {"dopant": "B", "codopant": "Ba", "share": 50, "cations": 12}, "added_cations_1e14_per_cm2": {"B": 5.44, "Ba": 5.44}, "method": "Learned potentials made this structure. NEP89 quenched the two films, and PET-MAD relaxed them, and then, with every mass set to 25 u, melted the middle of the stack at 5000 K, held it at 3200 K for 4.5 ps, cooled it to 1400 K in 9 ps and then to 100 K, and relaxed it. r²SCAN at 500 eV (PAW, Γ point, dipole correction) then relaxed it for up to 12 steps, towards 0.12 eV/Å. Atoms tagged 0 stayed where the potentials put them, and those tagged 2 moved as one body. The undoped stacks' and crystalline oxides' values were calculated beforehand in the DFT code, with the same PAW files. A threshold shift is the vacuum step of a blank, which is the same stack with a layer of HfO₂, less this stack's. The blank's layer has as many cations as this one. What HSE06 adds to the blank is taken from a blank with eight. No cell was tested for whether bonds still join the silica to the hafnia.", "check_against_measurements": "At this dose the method failed its check. With La, Al and Y, mean shifts from the blank were 0.37 V off, where predicting no shift gives 0.29, though the three came out in the measured order. From the stack with no layer, which wasn't the check's zero, they were 0.20 V off. The measured values were interpolated or scaled from other doses, and the other elements and quantities are unchecked at this one. No measured shift was compared for B. No measured shift was compared for Ba.", "limits": "There is no silicon channel, gate metal or fixed charge, and the layer was put at the interface by hand. The potentials have no explicit long-range electrostatics. PET-MAD's energies favour large dipoles more than r²SCAN's do, so it probably exaggerates differences between layers. The slab's free faces can set its gap. The melt's height is fixed by an assumed volume for each oxide, which the added thickness mostly repeats.", "note": "This is one small glass. Its step scatters from glass to glass by 0.6 to 1.2 V, depending on the layer, so only the mean of many is a prediction. A state's shares are as the DFT code divides it among the atoms, and another division would give other shares.", "zero_of_the_shifts": "The blank only adds HfO₂ to HfO₂, which should shift nothing, yet its vacuum step lies 0.41 ± 0.05 V from that of the stack with no layer, for an unknown cause. So the zero of these shifts is unsure by about that much, and those from the blank were mostly more negative than the measured ones.", "threshold_shift_of_all_cells_V": {"mean": -1.171, "standard_error": 0.091, "cells": 126, "mean_from_the_stack_with_no_layer": -0.758}, "r2SCAN": {"vacuum_step_hafnia_less_silica_eV": 1.203, "slab_gap_eV": 2.832, "highest_filled_state_shares": {"Si": 0.0, "O": 0.95, "Hf": 0.04, "Ba": 0.01, "B": 0.01}, "lowest_empty_state_shares": {"Si": 0.22, "O": 0.76, "Hf": 0.0, "Ba": 0.01, "B": 0.0}, "threshold_shift_V": -3.453, "largest_force_left_eV_per_angstrom": 0.504, "dopants": {"B": {"effective_coordination_number": 2.97, "oxygen_bond_angstrom": 1.373, "share_of_its_oxygens_on_Si": 0.11, "share_of_its_oxygens_on_Hf": 0.67}, "Ba": {"effective_coordination_number": 5.86, "oxygen_bond_angstrom": 2.702, "share_of_its_oxygens_on_Si": 0.0, "share_of_its_oxygens_on_Hf": 0.84}}, "Si_O_Si_bridges": 47, "oxygens_on_one_Si": 2, "O_O_bonds": 0}, "structure_from_the_learned_potentials": {"cell_angstrom": [10.5, 10.5, 31.0], "elements": "Si O O O O Si Si O O O Si O Si O O Si Si O Si Si O O O O O O O Si O O Si O O O O O O O Si O Si Si O O Si O Si O O O O Si O O O O Si O O O Si O O Si O O Si O O Si Si Si O Hf Hf O O O O O O O O Hf O Hf O O O O O Hf O Hf O Hf O O O O O Hf Hf O O Hf Hf O O O O O Hf Hf O O O O Hf Hf O O O O Hf Hf O O O O Hf Hf O O Hf Hf O Hf Hf O O O Hf O O O O Ba O B B O O O O B Ba O Ba O O Ba B O O O B Ba O Ba B", "tags": "000001011011011100101010101100101100001101100101011011011110000110100100221222121111112221212121122121112212111222111122122112111222222112212211111111111111111111111111111", "positions_angstrom": [[2.89, 8.423, 6.019], [7.888, 6.806, 6.367], [8.286, 2.009, 7.345], [9.665, 8.575, 5.871], [4.387, 8.602, 5.443], [8.98, 1.962, 12.722], [6.776, 9.222, 8.9], [4.114, 3.306, 10.071], [0.12, 4.962, 12.84], [8.072, 8.752, 8.036], [0.286, 9.395, 12.366], [0.373, 5.966, 10.446], [1.938, 3.24, 7.086], [7.32, 10.478, 9.789], [8.343, 6.153, 13.136], [9.288, 5.908, 10.072], [1.843, 8.073, 8.56], [3.144, 2.26, 6.606], [8.276, 7.525, 12.263], [1.388, 6.0, 6.561], [6.219, 2.134, 10.754], [4.971, 0.527, 5.854], [1.577, 8.437, 12.522], [1.742, 9.541, 5.662], [8.713, 4.698, 10.971], [8.966, 5.626, 8.555], [8.59, 7.251, 10.688], [9.007, 4.785, 12.57], [0.643, 9.047, 8.019], [0.4, 2.81, 6.782], [0.355, 1.124, 10.366], [2.182, 4.626, 6.323], [4.194, 8.031, 11.978], [8.38, 3.42, 13.093], [7.006, 9.18, 5.608], [5.868, 2.868, 6.298], [1.496, 6.551, 8.092], [10.315, 5.756, 6.263], [2.663, 7.695, 11.59], [6.038, 8.246, 9.997], [8.16, 8.385, 6.442], [6.757, 0.688, 11.141], [7.869, 0.864, 12.293], [10.125, 0.452, 6.391], [8.85, 5.644, 6.932], [1.956, 1.485, 10.339], [0.329, 9.528, 6.481], [2.305, 8.14, 10.089], [4.987, 1.571, 8.357], [10.046, 2.025, 11.476], [2.465, 6.144, 11.973], [9.874, 1.693, 7.363], [0.192, 10.094, 10.92], [5.562, 10.24, 11.702], [2.157, 7.042, 5.583], [6.775, 8.075, 12.511], [5.613, 8.633, 11.511], [1.838, 3.806, 11.271], [9.444, 8.545, 12.758], [5.635, 9.435, 7.773], [4.702, 1.822, 6.765], [6.578, 3.609, 8.659], [3.113, 8.473, 7.636], [1.194, 5.21, 11.636], [5.989, 1.385, 16.558], [1.97, 3.516, 8.671], [2.529, 2.997, 10.076], [10.328, 1.296, 8.848], [8.047, 4.34, 6.468], [5.477, 2.692, 9.441], [7.188, 3.207, 7.19], [5.518, 9.542, 6.16], [3.501, 2.133, 23.729], [0.0, 0.662, 25.122], [8.858, 4.423, 17.963], [6.996, 2.132, 23.733], [5.245, 4.62, 25.499], [5.251, 7.061, 25.55], [5.26, 9.057, 21.779], [5.252, 9.869, 25.495], [2.892, 3.913, 19.591], [8.088, 6.574, 18.397], [8.712, 8.622, 21.872], [3.476, 10.127, 21.324], [10.051, 5.324, 19.486], [10.406, 4.549, 21.368], [10.497, 4.66, 23.542], [10.495, 7.384, 23.736], [0.006, 9.911, 23.538], [8.644, 3.347, 21.905], [1.753, 9.866, 25.493], [5.259, 7.516, 19.952], [3.498, 4.661, 23.543], [3.593, 4.746, 21.302], [10.498, 2.135, 23.736], [6.925, 4.834, 21.408], [1.867, 8.435, 21.847], [3.498, 7.381, 23.739], [8.746, 4.62, 25.497], [10.252, 3.63, 16.617], [7.003, 7.38, 23.73], [1.953, 2.198, 20.222], [8.707, 7.165, 20.229], [3.724, 9.153, 19.609], [1.752, 1.808, 25.545], [3.501, 0.662, 25.12], [3.508, 9.176, 17.519], [8.744, 7.064, 25.557], [1.541, 1.304, 18.437], [8.926, 0.552, 21.457], [8.881, 5.824, 21.705], [3.504, 9.906, 23.538], [6.999, 5.914, 25.126], [8.747, 3.25, 24.024], [9.547, 1.557, 14.17], [6.81, 1.063, 20.138], [2.828, 7.955, 16.166], [8.527, 2.398, 18.152], [6.997, 0.664, 25.124], [8.748, 8.5, 24.021], [5.231, 3.668, 21.934], [1.746, 4.616, 25.498], [8.752, 9.873, 25.49], [3.698, 0.678, 16.811], [8.6, 2.114, 20.136], [1.748, 8.497, 24.021], [1.497, 6.014, 21.457], [3.513, 6.891, 21.035], [0.023, 2.856, 20.2], [5.246, 1.813, 25.552], [5.248, 3.252, 24.024], [5.251, 8.498, 24.023], [1.742, 7.058, 25.551], [6.999, 9.91, 23.541], [10.494, 5.912, 25.127], [7.137, 9.975, 21.32], [1.852, 3.457, 21.92], [1.749, 3.25, 24.022], [3.496, 5.912, 25.129], [9.963, 10.323, 15.739], [8.746, 1.813, 25.551], [7.0, 4.658, 23.542], [10.427, 9.715, 21.18], [4.693, 7.42, 18.048], [10.435, 8.094, 20.002], [1.573, 0.426, 21.288], [5.15, 5.342, 20.081], [5.247, 7.043, 15.528], [7.575, 3.996, 19.712], [7.701, 6.534, 17.065], [10.106, 0.368, 14.566], [1.807, 4.774, 16.112], [6.776, 6.788, 21.096], [10.176, 0.088, 19.23], [7.637, 7.604, 16.264], [5.046, 0.456, 16.496], [5.377, 2.814, 18.675], [5.304, 9.578, 16.423], [1.778, 6.371, 18.521], [1.42, 9.507, 17.874], [7.084, 8.788, 19.691], [7.855, 10.204, 17.394], [2.228, 7.153, 21.475], [10.291, 5.912, 16.82], [0.534, 10.372, 13.616], [3.837, 1.37, 20.548], [0.853, 0.091, 18.497], [1.692, 2.151, 16.015], [7.394, 5.206, 16.708], [0.447, 7.917, 15.454], [0.495, 4.782, 16.42]]}, "structure_after_r2SCAN": {"cell_angstrom": [10.5, 10.5, 31.0], "elements": "Si O O O O Si Si O O O Si O Si O O Si Si O Si Si O O O O O O O Si O O Si O O O O O O O Si O Si Si O O Si O Si O O O O Si O O O O Si O O O Si O O Si O O Si O O Si Si Si O Hf Hf O O O O O O O O Hf O Hf O O O O O Hf O Hf O Hf O O O O O Hf Hf O O Hf Hf O O O O O Hf Hf O O O O Hf Hf O O O O Hf Hf O O O O Hf Hf O O Hf Hf O Hf Hf O O O Hf O O O O Ba O B B O O O O B Ba O Ba O O Ba B O O O B Ba O Ba B", "tags": "000001011011011100101010101100101100001101100101011011011110000110100100221222121111112221212121122121112212111222111122122112111222222112212211111111111111111111111111111", "positions_angstrom": [[2.89, 8.423, 6.019], [7.888, 6.806, 6.367], [8.286, 2.009, 7.345], [9.665, 8.575, 5.871], [4.387, 8.602, 5.443], [9.022, 1.91, 12.764], [6.776, 9.222, 8.9], [4.115, 3.311, 10.046], [0.147, 4.95, 12.813], [8.072, 8.752, 8.036], [0.378, 9.397, 12.393], [0.411, 5.859, 10.385], [1.938, 3.24, 7.086], [7.304, 10.493, 9.767], [8.377, 6.157, 13.14], [9.316, 5.877, 10.082], [1.843, 8.073, 8.56], [3.144, 2.26, 6.606], [8.382, 7.546, 12.276], [1.388, 6.0, 6.561], [6.203, 2.121, 10.755], [4.971, 0.527, 5.854], [1.66, 8.421, 12.522], [1.742, 9.541, 5.662], [8.705, 4.693, 10.991], [8.966, 5.626, 8.555], [8.703, 7.256, 10.7], [9.037, 4.768, 12.593], [0.643, 9.047, 8.019], [0.4, 2.81, 6.782], [0.374, 1.083, 10.374], [2.182, 4.626, 6.323], [4.25, 7.979, 11.909], [8.452, 3.39, 13.133], [7.006, 9.18, 5.608], [5.868, 2.868, 6.298], [1.496, 6.551, 8.092], [10.315, 5.756, 6.263], [2.708, 7.666, 11.576], [6.087, 8.219, 9.984], [8.16, 8.385, 6.442], [6.763, 0.681, 11.145], [7.874, 0.87, 12.28], [10.125, 0.452, 6.391], [8.85, 5.644, 6.932], [1.975, 1.46, 10.298], [0.329, 9.528, 6.481], [2.318, 8.122, 10.076], [4.987, 1.571, 8.357], [10.071, 1.983, 11.488], [2.496, 6.111, 11.919], [9.874, 1.693, 7.363], [0.245, 10.049, 10.905], [5.578, 10.212, 11.682], [2.157, 7.042, 5.583], [6.874, 8.102, 12.481], [5.668, 8.602, 11.511], [1.864, 3.759, 11.288], [9.517, 8.582, 12.78], [5.635, 9.435, 7.773], [4.702, 1.822, 6.765], [6.578, 3.609, 8.659], [3.113, 8.473, 7.636], [1.222, 5.174, 11.622], [7.1, 1.59, 16.92], [1.97, 3.516, 8.671], [2.534, 2.977, 10.074], [10.328, 1.296, 8.848], [8.047, 4.34, 6.468], [5.478, 2.691, 9.447], [7.188, 3.207, 7.19], [5.518, 9.542, 6.16], [4.78, 2.36, 24.04], [1.28, 0.89, 25.433], [10.227, 4.596, 18.177], [8.276, 2.36, 24.044], [6.525, 4.847, 25.81], [6.531, 7.288, 25.861], [6.539, 9.243, 22.079], [6.532, 10.097, 25.806], [4.254, 4.038, 19.944], [9.663, 6.802, 18.674], [9.94, 8.868, 22.196], [4.741, 10.252, 21.653], [11.59, 5.063, 19.603], [11.738, 4.704, 21.636], [11.777, 4.888, 23.853], [11.774, 7.611, 24.048], [1.285, 10.139, 23.849], [9.886, 3.599, 22.189], [3.033, 10.094, 25.804], [6.493, 7.7, 20.29], [4.777, 4.888, 23.854], [4.9, 4.957, 21.653], [11.778, 2.362, 24.047], [8.242, 5.023, 21.671], [3.126, 8.608, 22.161], [4.778, 7.609, 24.05], [10.026, 4.847, 25.808], [11.306, 3.864, 16.501], [8.282, 7.607, 24.041], [3.298, 2.359, 20.634], [9.9, 7.532, 20.548], [4.921, 9.317, 19.892], [3.032, 2.036, 25.856], [4.781, 0.89, 25.431], [4.687, 9.328, 17.812], [10.024, 7.292, 25.868], [2.836, 1.538, 18.835], [10.164, 0.771, 21.803], [10.217, 6.012, 21.762], [4.784, 10.134, 23.849], [8.278, 6.141, 25.437], [10.026, 3.477, 24.335], [9.592, 1.437, 14.179], [8.15, 1.243, 20.346], [3.997, 8.063, 16.532], [10.043, 2.586, 18.451], [8.277, 0.892, 25.435], [10.028, 8.727, 24.332], [6.535, 3.87, 22.223], [3.026, 4.844, 25.809], [10.032, 10.1, 25.8], [4.826, 0.74, 16.914], [9.924, 2.333, 20.448], [3.028, 8.725, 24.332], [2.746, 6.208, 21.67], [4.791, 7.085, 21.386], [1.353, 2.828, 20.805], [6.526, 2.041, 25.863], [6.527, 3.48, 24.335], [6.531, 8.725, 24.334], [3.022, 7.286, 25.862], [8.279, 10.137, 23.852], [11.773, 6.14, 25.438], [8.389, 10.222, 21.643], [3.197, 3.702, 22.244], [3.029, 3.478, 24.333], [4.775, 6.139, 25.44], [10.971, 10.877, 15.826], [10.026, 2.04, 25.862], [8.279, 4.885, 23.853], [11.691, 9.955, 21.536], [5.937, 7.565, 18.378], [11.679, 8.343, 20.344], [2.874, 0.591, 21.649], [6.422, 5.558, 20.369], [6.671, 7.202, 16.032], [8.844, 4.174, 19.926], [9.201, 6.848, 17.37], [10.594, 0.595, 14.586], [3.103, 4.641, 16.454], [8.034, 6.986, 21.428], [11.435, 0.325, 19.576], [9.18, 7.97, 16.618], [6.21, 0.615, 16.808], [6.604, 3.006, 19.079], [6.55, 9.742, 16.843], [3.276, 6.19, 18.67], [2.574, 9.838, 18.044], [8.335, 8.995, 20.002], [9.047, 10.554, 17.786], [3.475, 7.34, 21.749], [11.735, 6.064, 17.014], [0.749, 10.466, 13.507], [5.17, 1.489, 20.929], [2.094, 0.36, 18.834], [2.666, 2.09, 16.36], [8.728, 5.598, 16.972], [1.479, 8.367, 16.068], [1.765, 4.868, 16.549]]}, "run_times": ["melt and quench of 2 cells with the learned potential PET-MAD, 64 runs (171 atoms): 2,115 to 7,243 s each on 4 vCPUs (AMD EPYC, Intel Xeon).", "r²SCAN relaxation, 126 runs (171 atoms): 145 to 894 s each on 16 vCPUs (AMD EPYC, Intel Xeon).", "HSE06 single point, 4 runs (171 atoms): 556 to 896 s each on 16 vCPUs (AMD EPYC, Intel Xeon)."]}